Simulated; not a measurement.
{"formula": "BaCoO3", "space_group": "P6_3/mmc", "property": "electronic permittivity and Born charges", "method": {"name": "HSE06 perturbation theory, with the ions held, on the structure from r²SCAN+U (U = 2.3 eV on Co), in its magnetic order and averaged over that order's domains", "program": "dft", "known_error": "In our tests of HSE06 on 15 magnetic insulators, beside four in which it gave no value or didn't finish, the electronic permittivity was typically 6% from the measured one, and no crystal's mean error was much over 10%, except in two compounds of Eu, whose values were 20 and 51% too high."}, "notes": ["The indices and the reflectance, at normal incidence, hold well below the gap and above the vibrations, and the polarisability is by Clausius and Mossotti's relation. A single permittivity is a mean over directions, and the single index and the reflectance follow from the mean electronic permittivity. The principal indices are listed lowest first, and the birefringence is their spread.", "Tensors have x along a and y in the plane of a and b, and a Born tensor is that of the atom at its site's listed position, with a row for each direction of the field.", "The structure's stability wasn't tested in HSE06.", "The remaining notes are on the crystal's structure and ground state.", "In our tests on oxides, the gap in r²SCAN with a U missed measured ones by 0.5 eV on average, and was about as often too wide as too narrow.", "r²SCAN+U can choose the wrong magnetic order, or give one to a crystal that really has none."], "caution": "Some of these results are doubtful; see the notes after them.", "structure": {"cell": {"a": 5.668, "c": 4.76}, "sites": [["Ba", "2c", "1/3", "2/3", 0.25], ["Co", "2a", 0, 0, 0], ["O", "6h", 0.8523, 0.7046, 0.25]], "relaxed_in": "r²SCAN+U (U = 2.3 eV on Co)", "starting_structure": "a calculated one from the Materials Project"}, "values": {"electronic_permittivity": 5.17, "refractive_index": 2.27, "principal_refractive_indices": [2.022, 2.022, 2.706], "birefringence": 0.684, "reflectance_below_the_gap": 0.151, "electronic_polarisability_Å3_per_formula_unit": 9.19, "electronic_permittivity_tensor": [[4.09, 0, 0], [0, 4.09, 0], [0, 0, 7.32]], "born_charges_e": [{"site": "Ba", "mean": 3.05, "tensor": [[3.25, 0, 0], [0, 3.25, 0], [0, 0, 2.65]]}, {"site": "Co", "mean": 3.08, "tensor": [[1.62, 0, 0], [0, 1.62, 0], [0, 0, 6.01]]}, {"site": "O", "mean": -2.04, "tensor": [[-1.13, 0, 0], [0, -2.12, 0], [0, 0, -2.89]]}]}, "ground_state": {"method": "r²SCAN+U", "program": "dft", "energy_above_hull_meV_per_atom": 0, "magnetic_order": "ferromagnetic", "kind_of_order_is_decided_in_this_method": false}, "notes_on_the_results": {"notes": ["Where the gap without exact exchange is narrow or closed, as it is here, HSE06's electronic permittivity can be far off.", "The remaining notes are on the crystal's structure and ground state.", "The magnetic order is undecided, since the lowest states are too close to rank with confidence.", "The gap depends on the order: in r²SCAN+U and on the same k-points, another state, with opposed spins and no net moment, has a gap that is 0.05 eV wider."]}, "run_times": {"this_property": ["HSE06 single point (10 atoms, 72 k-points, spin-polarised): 39 min on 16 vCPUs (Intel Xeon).", "HSE06 DFPT permittivity and Born charges with their ground state (10 atoms, 72 k-points, spin-polarised): 3.6 h on 16 vCPUs (Intel Xeon).", "Together these used 67 vCPU-hours."]}}